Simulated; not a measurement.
{"formula": "AuSn4Sb", "space_group": "Cmcm", "property": "electric field gradients and quadrupole couplings", "method": {"name": "r²SCAN", "program": "dft", "known_error": "These runs use's own PAW data, which differ from the ground state's."}, "notes": ["The gradients are for atoms at rest. Vzz is the tensor's principal value of largest size. A coupling is the size of eQVzz/h, for the isotope's tabulated quadrupole moment Q (Stone, IAEA, INDC(NDS)-0833, 2021). A site's number counts its element's sites in the structure's order.", "Spin–orbit coupling is left out, which can move the gradients at and beside Au, Sn and Sb. In our tests it moved some heavy elements' by next to nothing, and Bi's in Bi₂Se₃ by over half.", "The remaining notes are on the crystal's structure and ground state.", "r²SCAN puts grey tin, the reference for Sn, about 0.1 eV per atom too far below white tin, the metal (against the real difference in Mehl et al., arXiv:2010.07168). So a metal's formation energy can be about 0.1 eV too high for each Sn atom, as our fit to measured intermetallics also finds, with a wide scatter. That changes its energy above the hull only where elemental Sn is a competing phase."], "caution": "Some of these results are doubtful; see the notes after them.", "structure": {"cell": {"a": 6.065, "b": 17.785, "c": 5.872}, "sites": [["Au", "4c", 0, 0.1481, 0.25], ["Sn", "4c", 0, 0.3015, 0.25], ["Sn", "4c", 0, 0.6702, 0.25], ["Sn", "8g", 0.2473, 0.5131, 0.25], ["Sb", "4c", 0, 0.8472, 0.25]], "relaxed_in": "r²SCAN", "starting_structure": "a calculated one from the Alexandria database"}, "values": {"sites": {"Au": {"Vzz_1e21_V_per_m2": -8.3, "asymmetry": 0.22, "Vzz_axis": "along b (towards a neighbouring Sn)", "isotope": "197Au", "quadrupole_coupling_size_MHz": 110, "highest_NQR_line_MHz": 55.4}, "Sn1": {"Vzz_1e21_V_per_m2": 10.9, "asymmetry": 0.57}, "Sn2": {"Vzz_1e21_V_per_m2": -10.1, "asymmetry": 0.64}, "Sn3": {"Vzz_1e21_V_per_m2": 8.02, "asymmetry": 0.85}, "Sb": {"Vzz_1e21_V_per_m2": -7.93, "asymmetry": 0.42, "isotope": "121Sb", "quadrupole_coupling_size_MHz": 104, "highest_NQR_line_MHz": 30.2}}}, "ground_state": {"method": "r²SCAN", "program": "dft", "energy_above_hull_meV_per_atom": 118, "magnetic_order": "none"}, "notes_on_the_results": {"notes": ["At Au, a coarser mesh of k-points changes the gradient by 12%.", "By Löwdin's projections in the DFT code, Au's d orbitals hold 9.61 electrons, and dxy + dx²−y² − (dxz + dyz)/2 − dz² is +0.06, with z along the axis of Vzz. These counts move charge from anions to cations, so they compare only between sites with like neighbours, and to about 0.03 electron. A positive imbalance makes Vzz more positive, but uneven p orbitals, which aren't counted, often outweigh it.", "The gradient at Au is less sure than the known error says. Those of linear gold(I) were 11 to 38% too small, and those of square-planar gold(III) up to 1.9 mm/s off, most of all where the measured one is near zero.", "At Sn1, Sn2, Sn3 and Sb, a coarser mesh of k-points may change the gradient by up to a quarter, or by 0.04 × 10²¹ V/m² where it is small.", "Where the asymmetry is near 1, Vzz's sign and axis say little.", "The remaining notes are on the crystal's structure and ground state.", "The crystal's relaxation began in space group C2/c with 12 atoms in the primitive cell, and ended within 0.03 Å of the higher symmetry of space group Cmcm."]}, "run_times": {"this_property": ["r²SCAN single point with electric field gradients (12 atoms, 600 k-points): 62 s on 16 vCPUs (Intel Xeon).", "r²SCAN single point with electric field gradients on a coarser k-mesh as a check (12 atoms, 270 k-points): 44 s on 4 vCPUs (Intel Xeon).", "r²SCAN single point (12 atoms, 270 k-points): 34 s on 16 vCPUs (Intel Xeon).", "Together these used 29 vCPU-minutes."]}}